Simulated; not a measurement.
{"formula": "Ag2CdGeTeSe3", "space_group": "Cm", "property": "refractive index and optical absorption", "method": {"name": "r²SCAN+rVV10 by independent particles, moved to HSE06's gap, without excitons, local fields, phonons or spin–orbit coupling", "program": "dft", "known_error": "In our tests on 54 crystals with direct gaps over 1.2 eV, it missed the refractive index measured below the gap by 3% on average, while Abbe numbers were about a quarter too high, and absorption near the edge was often only half the measured."}, "notes": ["The onsets share the error of HSE06's gap. In our tests on 80 compounds of Cu or Ag, HSE06 missed the measured gap by 0.35 eV on average, and was usually too narrow.", "The remaining notes are on the crystal's structure and ground state.", "The ground state's two gaps alone don't show whether spin–orbit coupling has inverted the bands.", "r²SCAN+rVV10 puts Cu's and Ag's filled d levels too high, so such a compound's gap is typically 0.6 to 1.1 eV too narrow, and can close."], "caution": "Some of these results are doubtful; see the notes after them.", "values": {"refractive_index_at_long_wavelengths": 2.97, "electronic_permittivity": 8.79, "refractive_index_at_589_nm": 3.15, "refractive_index_at_589_nm_by_polarisation": {"along b": 2.68, "at 4° from a": 3.27, "nearly perpendicular to the ab plane": 3.44}, "birefringence_at_long_wavelengths": 0.109, "birefringence_at_589_nm": 0.765, "abbe_number": null, "onset_of_direct_absorption_at_1_per_μm_eV": 0.75, "onset_above_band_gap_eV": 0.05, "onset_of_direct_absorption_at_10_per_μm_eV": 1.9, "direct_absorption_at_589_nm_per_μm": 12, "efficiency_of_an_ideal_solar_cell_0.5_μm_thick_by_direct_absorption_percent": 21.8}, "structure": {"cell": {"a": 8.529, "b": 8.358, "c": 7.38, "beta": 124.12}, "sites": [["Ag", "4b", 0, 0.2287, 0], ["Cd", "2a", 0.4705, 0, 0.4801], ["Ge", "2a", 0.9653, 0, 0.4816], ["Te", "2a", 0.3313, 0, 0.7476], ["Se", "2a", 0.8499, 0, 0.7087], ["Se", "4b", 0.3644, 0.2721, 0.2451]], "relaxed_in": "r²SCAN+rVV10", "starting_structure": "a calculated one from the Open Quantum Materials Database"}, "ground_state": {"method": "r²SCAN+rVV10", "program": "dft", "energy_above_hull_meV_per_atom": 40, "magnetic_order": "none"}, "notes_on_the_results": {"notes": ["Every transition is moved up by 0.52 eV, which makes the least direct gap 0.70 eV, as in HSE06. That is also its band gap.", "The transition across r²SCAN+rVV10's least direct gap, at Γ, is allowed: its Kane energy 2|p|²/m is 1.58 eV, as a mean over polarisations.", "Some polarisation reaches 1 per μm at 0.70 eV, and at 1.11 eV all of them do, a spread of 0.41 eV. The first polarisation lies along b and the last at 19° from c, 90° apart.", "Up to 8 eV, the mean ε₂, smoothed, has peaks of 5.0 at 2.5 eV, 8.9 at 5.1 eV and 8.0 at 6.2 eV.", "Light of 589 nm lies above the direct gap, so the index there is the real part of a complex one, which we haven't tested and which can change fast with the wavelength. The mean index doesn't rise from 656 nm to 486, where it is 3.11 and 2.91, so it has no Abbe number.", "Sunlight (AM1.5G) offers 60.8 mA/cm² above the band gap of 0.70 eV, of which a film 500 nm thick on a mirror, with no reflection at its front, absorbs 56.3. With only the radiative loss of a perfect absorber with that gap, a film's efficiency would be 21.8%. That is as uncertain as the absorption near the edge.", "The shift exceeds the gap that it corrects, so the strength of the absorption near the edge is uncertain. If p, d or f levels of Te form a band edge, spin–orbit coupling mixes them, which can shrink the spread between polarisations.", "Spin–orbit coupling, which is left out, narrows the least direct gap by 0.08 eV, and may move the onsets by as much."]}, "run_times": {"this_property": ["HSE06 single point with band energies, 2 runs (8 atoms, 75 k-points): 38 s (bands at 1 k-point) and 47 s (bands at 5 k-points) on 16 vCPUs (AMD EPYC).", "HSE06 single point (8 atoms, 75 k-points): 2.2 min on 16 vCPUs (Intel Xeon).", "r²SCAN+rVV10 single point with independent-particle optics, 2 runs (8 atoms, 147 k-points): 50 s (1 k-point for the optics, 11 empty bands) and 33 min (40 empty bands) on 4 vCPUs (Intel Xeon).", "Together these used 3.2 vCPU-hours."]}}